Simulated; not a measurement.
{"formula": "RbLaSe2", "space_group": "P6_3/mmc", "property": "band gap", "method": {"name": "HSE06, without phonons or spin–orbit coupling, but for the values that name the coupling", "program": "dft", "known_error": "In our tests on 150 semiconductors to which it gave 1 to 4 eV, HSE06 missed the measured gap by 0.3 eV on average, and was up to about 1 eV too narrow in ionic ones."}, "notes": ["The change that spin–orbit coupling makes to the gap is from HSE06 made self-consistent with it.", "In our tests on 16 gaps under 4 eV, HSE06 with the coupling was 0.2 eV narrower than measured on average, and it can be 1 eV narrower in an ionic crystal."], "values": {"band_gap_eV": 3.05, "gap_type": "indirect", "valence_top_at": "Γ", "conduction_bottom_at": "M", "least_direct_gap_eV": 3.39, "least_direct_gap_at": "M", "band_gap_with_spin_orbit_eV": 2.91, "least_direct_gap_with_spin_orbit_eV": 3.24}, "structure": {"cell": {"a": 4.43, "c": 15.832}, "sites": [["Rb", "2c", "1/3", "2/3", 0.25], ["La", "2a", 0, 0, 0], ["Se", "4f", "1/3", "2/3", 0.6023]], "relaxed_in": "r²SCAN+rVV10", "starting_structure": "a calculated one from the Alexandria database"}, "ground_state": {"method": "r²SCAN+rVV10", "program": "dft", "energy_above_hull_meV_per_atom": 0, "band_gap_eV": 2.63, "magnetic_order": "none"}, "run_times": {"this_property": ["HSE06 single point with band energies (8 atoms, 50 k-points, bands at 5 k-points): 18 s on 16 vCPUs (Intel Xeon).", "r²SCAN+SOC single point with band energies (8 atoms, 50 k-points, with a search for the band edges over many further k-points): 7 s on 16 vCPUs (Intel Xeon).", "HSE06+SOC single point with band energies (8 atoms, 50 k-points, bands at 1 k-point): 2.0 min on 32 vCPUs (Intel Xeon).", "r²SCAN single point, 2 runs (8 atoms): 7 s (50 k-points) and 9 s (243 k-points) on 4 vCPUs (Intel Xeon).", "r²SCAN single point with band energies, 2 runs (8 atoms, 50 k-points): 7 s (bands at 16 k-points) and 12 s (bands at 48 k-points) on 4 vCPUs (Intel Xeon).", "Together these used 72 vCPU-minutes."]}}